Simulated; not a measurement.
{"formula": "YRh2B2C", "space_group": "I4/mmm", "property": "relaxed structure and formation energy", "method": {"name": "r²SCAN", "program": "dft", "known_error": "On alloys and other crystals with few anions or none in our tests, it missed measured formation enthalpies by 0.05 eV per atom and volumes by 1.5% on average. Its competing phases and elements may have used one too. Put on one zero, their energies agreed within 0.13 meV per atom in nine of ten, but about one magnetic run in fifty ended in another state."}, "notes": ["A learned potential took the relaxation's first steps, and DFT finished it. No distortion of lower symmetry was looked for, except any that an order of spins or orbitals brings, so the crystal may be unstable against one.", "The hull is built from a list of measured and predicted phases of these elements, in the same method. Most of those were relaxed by a learned potential and then loosely by DFT, which in a few left the potential's cell as it was.", "In our tests the cohesive energies of 22 transition metals missed by 0.4 eV per atom on average, and a compound carries its elements' errors in proportion.", "The states at the Fermi level are averaged over about 0.1 eV.", "Our list of phases has no other structure of this formula, so none was compared."], "values": {"formation_energy_eV_per_atom": -0.673, "energy_above_hull_meV_per_atom": 0, "cohesive_energy_eV_per_atom": 6.51, "band_gap_eV": 0.0, "states_at_fermi_level_per_eV_per_atom": 0.34, "unenhanced_sommerfeld_coefficient_mJ_per_K2_per_mol_of_atoms": 0.79, "density_g_per_cm3": 7.42, "volume_Å3_per_atom": 12.24, "magnetic_order": "none", "dimensions_of_bonding": 3, "is_polar": false, "nearest_neighbours_Å": {"B–C": 1.49, "Rh–B": 2.18, "Y–C": 2.66}, "neighbours": {"Y": "4 C at 2.66 Å, 8 B at 3.05 Å and 8 Rh at 3.20 Å", "Rh": "4 B at 2.18 Å, 4 Rh at 2.66 Å and 4 Y at 3.20 Å [RhB₄ tetrahedron, angles 105 to 120°]", "B": "1 C at 1.49 Å and 4 Rh at 2.18 Å", "C": "2 B at 1.49 Å (180° apart) and 4 Y at 2.66 Å"}, "shortest_distances_of_other_pairs_Å": {"Y–Y": 3.77}, "lowest_mixture_of_other_formulas": [{"formula": "Y3Rh8B6", "space_group": "Fmmm", "share_of_atoms": 0.708, "formation_energy_eV_per_atom": -0.787, "structure_is_from": "our own calculations"}, {"formula": "YB2C2", "space_group": "P4/mbm", "share_of_atoms": 0.208, "formation_energy_eV_per_atom": -0.537, "structure_is_from": "the Materials Project"}, {"formula": "C", "share_of_atoms": 0.083}], "energy_above_that_mixture_meV_per_atom": -4}, "structure": {"cell": {"a": 3.766, "c": 10.359}, "sites": [["Y", "2a", 0, 0, 0], ["Rh", "4d", 0, 0.5, 0.25], ["B", "4e", 0, 0, 0.3557], ["C", "2b", 0, 0, 0.5]], "relaxed_in": "r²SCAN", "before_relaxation": {"source": "a calculated one from the Materials Project", "space_group": "I4/mmm", "cell": {"a": 3.807, "c": 10.348}, "sites": [["Y", "2a", 0, 0, 0], ["Rh", "4d", 0, 0.5, 0.25], ["B", "4e", 0, 0, 0.3554], ["C", "2b", 0, 0, 0.5]]}}, "notes_on_the_results": {"notes": ["Through its 4 C, Y shares edges with 4 Y, and corners with 4 Y (Y–C–Y 180°). That count leaves out Rh and B.", "The formation energy is relative to hcp Y (ferromagnetic in r²SCAN, unlike the real metal; the moments lower that metal by about 40 meV per Y atom), fcc Rh, α-rhombohedral B and graphite.", "The relaxed crystal is itself among the listed phases, one from the Materials Project, and the Materials Project or the COD lists a sample in its space group.", "No lower state came from starting with parallel spins."]}, "run_times": {"relaxation_and_ground_state": ["r²SCAN single point, 5 runs (6 atoms): from 6 s (512 k-points, light settings) to 11 s (1,200 k-points) on 4 vCPUs (AMD EPYC), summing to 41 s.", "r²SCAN relaxation (6 atoms, 512 k-points, 5 steps): 10 s on 4 vCPUs (AMD EPYC).", "r²SCAN relaxation (6 atoms, 1,200 k-points, 5 steps): 8 s on 16 vCPUs (AMD EPYC).", "r²SCAN single point with band energies (6 atoms, 576 k-points, bands at 284 k-points): 12 s on 4 vCPUs (AMD EPYC).", "Together these used 6.3 vCPU-minutes."]}}